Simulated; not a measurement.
{"formula": "Co2SiO4", "space_group": "Pnma", "property": "sound speeds, the Debye temperature, and rough estimates of the thermal conductivity", "method": {"name": "Christoffel's equation for sound, starting from the crystal as relaxed in LDA", "program": "dft", "run_in": "LDA", "by_quantity": ["Debye temperature, longitudinal speed of sound, transverse speed of sound: LDA, from the elastic constants"], "in_general": "The elastic constants, from strained cells in the ground state's own method, give the speeds and the Debye temperature. Cahill's model gives the conductivity of a glass, and Slack's formula a rough one for the crystal, with no scattering calculated and the anharmonicity guessed from Poisson's ratio. In our test on 51 measured crystals, with r²SCAN's elastic constants, Slack's was typically off by a factor of 2.6, either way. The ground state's own program gives the stresses. Our own scripts fit the elastic constants to them, and apply the published formulas.", "caveats": ["The ground state's runs didn't search the filling of the open d or f shell, so a state of lower energy, perhaps with a gap, may have been missed."]}, "values": {"longitudinal_sound_speed_of_a_polycrystal_in_km/s": 6.82, "shear_sound_speed_of_a_polycrystal_in_km/s": 3.28, "Debye_mean_of_the_sound_speeds_in_km/s": 3.67, "highest_sound_speed_in_any_direction_in_km/s": 7.48, "lowest_sound_speed_in_any_direction_in_km/s": 2.87, "acoustic_impedance_of_a_polycrystal_in_MRayl": 35.6, "Debye_temperature_from_the_elastic_constants_in_K": 515, "least_lattice_thermal_conductivity_at_300_K_by_Cahill's_model_in_W/(m_K)": 1.32, "lattice_thermal_conductivity_at_300_K_by_Slack's_formula_in_W/(m_K)": null}, "structure": {"cell": {"a": 9.788, "b": 5.709, "c": 4.785}, "sites": [["Co", "4a", 0, 0, 0], ["Co", "4c", 0.2326, 0.25, 0.4913], ["Si", "4c", 0.4075, 0.25, 0.9253], ["O", "4c", 0.0621, 0.25, 0.7145], ["O", "4c", 0.4086, 0.25, 0.2624], ["O", "8d", 0.1644, 0.5226, 0.2744]], "relaxed_in": "LDA", "starting_structure": "a measured one from the Crystallography Open Database"}, "notes_on_the_results": {"notes": ["Sound, from the elastic constants by the DFT code's LDA: in a polycrystal 6.82 km/s lengthwise and 3.28 in shear, from a bulk modulus of 168 GPa, a shear modulus of 56.2 GPa and a density of 5.22 g/cm³. Its acoustic impedance is 35.6 MRayl.", "The three waves' speeds in km/s are 6.28, 3.63 and 2.99 along a; 6.65, 3.57 and 2.99 along b; 7.48, 3.63 and 3.57 along c. Over all directions they range from 2.87 to 7.48.", "Debye temperature: 515 K, from a mean speed of 3.67 km/s, which is over the single crystal's directions and weights the slowest waves most.", "Cahill's model gives 1.32 W/(m K) at 300 K for the conductivity that its lattice would have as a glass, which is roughly the least that it could have.", "In LDA it is a metal, whose electrons carry and scatter heat, so Slack's estimate is left out."]}, "run_times": {"this_calculation": ["LDA relaxation in a fixed cell for the elastic constants, 7 runs (28 atoms, 720 k-points, spin-polarised): from 8.7 min (3 steps) to 18 min (6 steps) on 16 vCPUs, summing to 1.7 h."]}}